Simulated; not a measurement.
{"formula": "CsSnBrF2", "space_group": "Cm", "property": "relaxed structure and formation energy", "method": {"name": "r²SCAN+rVV10", "program": "dft"}, "notes": ["The values with spin–orbit coupling rest on a further run, with no atom moved. All the others leave it out.", "The hull is built from a list of measured and predicted phases of these elements, in the same method. Most of those were relaxed by a learned potential and then loosely by DFT, which in a few left the potential's cell as it was.", "The formation energy is relative to bcc Cs, grey Sn, solid Br₂ and F₂ molecules.", "Our list of phases has no other structure of this formula, so none was compared.", "The gap of a halide in r²SCAN+rVV10 is typically 25 to 35% too narrow, by our tests."], "caution": "Some of these results are doubtful; see the notes after them.", "values": {"formation_energy_eV_per_atom": -2.262, "energy_above_hull_meV_per_atom": 40, "cohesive_energy_eV_per_atom": 3.76, "band_gap_eV": 3.74, "gap_is_direct": false, "least_direct_gap_eV": 4.25, "density_g_per_cm3": 4.61, "volume_Å3_per_atom": 26.65, "magnetic_order": "none", "formation_energy_with_spin_orbit_eV_per_atom": -2.255, "band_gap_with_spin_orbit_eV": 3.69, "least_direct_gap_with_spin_orbit_eV": 4.19, "dimensions_of_bonding": 3, "is_polar": true, "nearest_neighbours_Å": {"Sn–F": 2.06, "Sn–Br": 2.86, "Cs–F": 2.9}, "neighbours": {"Cs": "4 F (2 at 2.90 and 2 at 2.96 Å) and 4 Br (1 at 3.64, 2 at 3.75 and 1 at 3.76 Å) [distorted CsF₄Br₄ square antiprism]", "Sn": "2 F at 2.06 Å (83° apart) and 1 Br at 2.86 Å [SnF₂Br trigonal pyramid]", "Br": "1 Sn at 2.86 Å and 4 Cs (1 at 3.64, 2 at 3.75 and 1 at 3.76 Å)", "F": "1 Sn at 2.06 Å and 2 Cs at 2.90 and 2.96 Å"}, "shortest_distances_of_other_pairs_Å": {"Cs–Sn": 3.95}, "lowest_mixture_of_other_formulas": [{"formula": "CsSnBr2F", "space_group": "P2_1/m", "share_of_atoms": 0.5, "formation_energy_eV_per_atom": -1.839, "structure_is_by_analogy": true}, {"formula": "Cs2SnF6", "space_group": "P-3m1", "share_of_atoms": 0.45, "formation_energy_eV_per_atom": -3.072, "structure_is_from": "the Materials Project"}, {"formula": "Sn", "share_of_atoms": 0.05}], "energy_above_that_mixture_meV_per_atom": 40}, "structure": {"cell": {"a": 6.14, "b": 6.254, "c": 7.359, "beta": 109.44}, "sites": [["Cs", "2a", 0, 0, 0], ["Sn", "2a", 0.3686, 0, 0.554], ["Br", "2a", 0.6304, 0, 0.2972], ["F", "4b", 0.098, 0.2822, 0.7236]], "relaxed_in": "r²SCAN+rVV10", "before_relaxation": {"source": "a calculated one, made by putting other elements into a structure from the Materials Project or the Crystallography Open Database and relaxing it with the learned potential PET-OMat", "space_group": "Cm", "cell": {"a": 7.023, "b": 7.255, "c": 6.447, "beta": 95.54}, "sites": [["Cs", "2a", 0, 0, 0], ["Sn", "2a", 0.4689, 0, 0.6469], ["Br", "2a", 0.5225, 0, 0.2208], ["F", "4b", 0.1782, 0.2996, 0.7268]]}}, "notes_on_the_results": {"notes": ["DFT reaches this structure both by itself and after a learned potential has taken the relaxation's first steps. No distortion of lower symmetry was looked for, except any that an order of spins or orbitals brings, so the crystal may be unstable against one.", "The crystal's relaxation moved far from the starting structure.", "No moments survive from a start with parallel spins.", "The band gap is indirect, from a point near k = (0.44, 0.46, −0.25) to the zone-boundary point k = (0, 0, 0.5). The least direct gap lies at the zone-boundary point k = (0, 0, 0.5). Here k is in the reciprocal axes of the conventional cell."], "on_the_method": {"known_error": "On compounds with a large volume per atom in our tests, it missed measured formation enthalpies by 0.06 eV per atom and volumes by 1.7% on average. Its competing phases and elements may have used any of our builds. Put on one zero, their energies agreed within 0.13 meV per atom in nine of ten, but about one magnetic run in fifty ended in another state."}}, "run_times": {"relaxation_and_ground_state": ["r²SCAN+rVV10 single point, 4 runs (5 atoms): from 10 s (48 k-points) to 23 s (300 k-points) on 4 vCPUs (Intel Xeon), summing to 67 s.", "r²SCAN+rVV10 relaxation, 4 runs (5 atoms): from 9 s (48 k-points, 2 steps) to 32 s (75 k-points, 8 steps) on 4 vCPUs (Intel Xeon), summing to 80 s.", "r²SCAN+rVV10 single point with band energies, 3 runs (5 atoms, 72 k-points): from 11 s (bands at 28 k-points) to 15 s (bands at 15 k-points) on 4 vCPUs (Intel Xeon), summing to 41 s.", "r²SCAN+rVV10+SOC single point with band energies (5 atoms, 48 k-points, bands at 11 k-points): 18 s on 4 vCPUs (Intel Xeon).", "Together these used 14 vCPU-minutes."]}}